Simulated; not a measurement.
{"formula": "Zr4N", "space_group": "Pm-3m", "property": "optical response and colour of a metal", "method": {"name": "r²SCAN", "program": "dft", "known_error": "In our tests on 21 metals, its reflectance near 633 nm missed the measured one by 4 percentage points in the median, but by 19 to 28 in copper, TiN and AuAl₂, and in an earlier test by 38 in VN."}, "notes": ["The spectrum is that of independent particles, without local fields or spin–orbit coupling. The free electrons' damping isn't calculated, but taken as 0.1 eV. The transitions between bands are smeared by 0.1 eV, and their lifetimes, which would smooth peaks and dips, are left out.", "A reflectance is a flat surface's at normal incidence, and the colour is that of its mirror reflection in daylight. They and ε are means over polarisations. The film is free-standing and has that mean ε, and the sunlight is AM1.5G. The sphere is far smaller than the wavelength, and a value for a range is a mean over photon energy. The dip is the lowest clear local minimum from 390 to 750 nm, and its place is only rough.", "The lowest plasmon is taken as the first energy at which ε₁ rises through zero with an ε₂ under 2, or under 5 if that zero is sharp. The strongest peak of energy loss can lie far higher. Over 8 eV ε₁ often grazes zero, so the plasmon can be many eV wide, and another zero could have counted. Its energy hasn't been tested against measurement."], "caution": "The crystal's structure or ground state is in some doubt; see the notes after the results.", "values": {"unscreened_plasma_energy_of_free_electrons_eV": 4.48, "lowest_plasmon_eV": 12.43, "interband_onset_eV": null, "reflectance_percent": {"450 nm": 52, "550 nm": 54, "633 nm": 55, "650 nm": 56}, "permittivity_at_633_nm": {"ε1": -0.7, "ε2": 21}, "dip_in_reflectance": {"wavelength_nm": 470, "reflectance_percent": 51}, "interband_ε2": {"0.5 eV": 42, "0.75 eV": 35, "1 eV": 38, "1.25 eV": 28, "1.5 eV": 24, "2 eV": 21, "3 eV": 17, "5 eV": 7.9}, "plasmonic_quality_−ε1/ε2_at_633_nm": 0.03, "colour_CIELAB": {"L*": 78, "a*": 2, "b*": 1, "C*": 2}, "sunlight_absorbed_by_an_opaque_piece_percent": 41, "daylight_through_a_10_nm_film_percent": 23, "absorption_of_a_small_sphere_in_water_um2_per_um3": {"400 to 700 nm": 14, "700 to 1350 nm": 5.2}, "mean_interband_ε2_from_800_to_2500_nm": 33}, "structure": {"cell": {"a": 4.562}, "sites": [["Zr", "1a", 0, 0, 0], ["Zr", "3c", 0, 0.5, 0.5], ["N", "1b", 0.5, 0.5, 0.5]], "relaxed_in": "r²SCAN", "starting_structure": "a calculated one from the Alexandria database"}, "ground_state": {"method": "r²SCAN", "program": "dft", "energy_above_hull_meV_per_atom": 43, "magnetic_order": "none"}, "notes_on_the_results": {"notes": ["The mean ε₁ first rises through zero at 1.44 eV, but with an ε₂ of 24 that is too damped to count as a plasmon. The lowest zero that is sharp, or has little loss, is the plasmon at 12.43 eV.", "The mean ε₂ of the transitions between bands is already over 1 at 0.3 eV, the lowest energy that is looked at, so no onset is given. A clear window, in which it stays under 1 just above the plasmon, is looked for only where the plasmon lies under 5 eV.", "The absorption of a small sphere of it in water has no strong, clear peak between 0.5 and 5 eV, but rises to 66 μm² per μm³ by 5 eV. The sphere's plasmon needs ε₁ near −3.5 and a small ε₂.", "The remaining notes are on the crystal's structure and ground state.", "The crystal lies 43 meV per atom above another structure of this formula, one from Alexandria in space group Cmce."]}, "run_times": {"this_property": ["r²SCAN single point with independent-particle optics (5 atoms, 686 k-points, 49 empty bands): 2.5 min on 4 vCPUs (AMD EPYC)."]}}